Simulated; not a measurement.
{"formula": "Pd3AuSn2", "space_group": "P-3m1", "property": "Mössbauer parameters", "of": {"nucleus": "119Sn"}, "method": {"name": "r²SCAN", "program": "dft", "known_error": "In our tests its isomer shifts missed 27 measured ones by 0.12 mm/s on average, and its splittings were typically a quarter off, and too large for tin(II)."}, "notes": ["The parameters are for atoms at rest. Velocities are for the γ ray of 23.87 keV. The splitting has the sign of eQVzz, for the excited level's tabulated quadrupole moment Q of −132 mb (Stone, IAEA, INDC(NDS)-0833, 2021).", "The isomer shift is against CaSnO₃ or SnO₂, from the density at the nucleus by a straight line that is fitted to the measured shifts of 27 sites. How well it ranks similar crystals hasn't been tested.", "Spin–orbit coupling is left out, which can move the gradients at and beside Au and Sn. In our tests it moved some heavy elements' by next to nothing, and Bi's in Bi₂Se₃ by over half."], "structure": {"cell": {"a": 4.575, "c": 5.736}, "sites": [["Pd", "1a", 0, 0, 0], ["Pd", "2d", "1/3", "2/3", 0.2827], ["Au", "1b", 0, 0, 0.5], ["Sn", "2d", "1/3", "2/3", 0.7873]], "relaxed_in": "r²SCAN", "starting_structure": "a calculated one from the Materials Project"}, "values": {"sites": {"Sn": {"isomer_shift_mm_per_s": 1.71, "quadrupole_splitting_mm_per_s": -0.7, "Vzz_1e21_V_per_m2": 8.44, "asymmetry": 0, "Vzz_axis": "along c (towards a neighbouring Pd)"}}}, "ground_state": {"method": "r²SCAN", "program": "dft", "energy_above_hull_meV_per_atom": 46, "magnetic_order": "none"}, "notes_on_the_results": {"notes": ["By Löwdin's projections, Sn's valence shell holds 1.42 s and 2.74 p electrons, of which the p orbital along the axis of Vzz holds 0.86 electrons, and the two across it 0.94 each on average. These counts move charge from anions to cations, so they compare only between sites with like neighbours, and to about 0.03 electron. In our tests an imbalance of under 0.2 electron followed the gradient poorly. In a few test crystals an s electron was worth about +3.6 mm/s of shift, and a p electron −0.4."]}, "run_times": {"this_property": ["r²SCAN single point with electric field gradients (6 atoms, 3,888 k-points): 15 s on 16 vCPUs (AMD EPYC).", "r²SCAN single point with electric field gradients (6 atoms, 2,112 k-points): 23 s on 4 vCPUs (AMD EPYC).", "r²SCAN single point (6 atoms, 972 k-points): 26 s on 4 vCPUs (AMD EPYC).", "Together these used 7.3 vCPU-minutes."]}}